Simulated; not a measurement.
{"formula": "NaAgMgF4", "space_group": "Imma", "property": "band gap", "method": {"name": "HSE06, without phonons or spin–orbit coupling, but for the values that name the coupling", "program": "dft"}, "structure": {"cell": {"a": 6.159, "b": 6.611, "c": 9.471}, "sites": [["Na", "4a", 0, 0, 0], ["Ag", "4e", 0, 0.25, 0.6302], ["Mg", "4c", 0.25, 0.25, 0.25], ["F", "8h", 0, 0.0514, 0.2433], ["F", "8i", 0.2381, 0.25, 0.0439]], "relaxed_in": "r²SCAN", "starting_structure": "a calculated one from the Alexandria database"}, "values": {"band_gap_eV": 4.17, "gap_type": "direct", "valence_top_at": "Γ", "conduction_bottom_at": "Γ", "least_direct_gap_eV": 4.17, "band_gap_with_spin_orbit_eV": 4.08}, "ground_state": {"method": "r²SCAN", "program": "dft", "energy_above_hull_meV_per_atom": 63, "band_gap_eV": 2.66, "magnetic_order": "none"}, "notes_on_the_results": {"notes": ["The gap with spin–orbit coupling is HSE06's, less the 0.09 eV that the coupling takes from the gap in r²SCAN on this structure."], "on_the_method": {"known_error": "In our tests on ten ionic halides to which it gave 4 to 6 eV, HSE06 was 1.1 to 2.6 eV narrower than the measured band gap."}}, "run_times": {"this_property": ["HSE06 single point with band energies (14 atoms, 48 k-points, bands at 3 k-points): 23 s on 16 vCPUs (Intel Xeon).", "r²SCAN+SOC single point with band energies (14 atoms, 48 k-points, with a search for the band edges over many further k-points): 12 s on 16 vCPUs (Intel Xeon).", "Together these used 9.3 vCPU-minutes.", "Of these, the runs added for a study of the band edges with spin–orbit coupling (methods run: r²SCAN+SOC) used 3.2 vCPU-minutes.", "A calculation may also rest on runs that weren't added for it."]}}